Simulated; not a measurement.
{"formula": "Ni2As3", "space_group": "R-3c", "property": "electric field gradients and quadrupole couplings", "method": {"name": "r²SCAN", "program": "our DFT code", "known_error": "In our tests on 74 crystals, 83 quadrupole couplings of various elements lay typically 10% from the measured ones, and within 25% four times in five, though small ones can be far off."}, "notes": ["The gradients are for atoms at rest. Vzz is the tensor's principal value of largest size. A coupling is the size of eQVzz/h, for the isotope's tabulated quadrupole moment Q (Stone, IAEA, INDC(NDS)-0833, 2021).", "The gradient at Ni is less sure than the known error says. In our repeats of gradients over 0.3 × 10²¹ V/m² that passed our other checks, our DFT code's and VASP's sizes differed by over a quarter at 17 of 48 sites of Ni and 12 of 44 of Ir, against 4% of all others."], "caution": "Some of these results are doubtful; see the notes after them.", "structure": {"cell": {"a": 6.181, "c": 14.223}, "sites": [["Ni", "12c", 0, 0, 0.1579], ["As", "18e", 0.3295, 0, 0.25]], "relaxed_in": "r²SCAN", "starting_structure": "a calculated one from the Alexandria database"}, "values": {"sites": {"Ni": {"Vzz_1e21_V_per_m2": -0.66, "asymmetry": 0.0, "isotope": "61Ni", "quadrupole_coupling_size_MHz": 2.59, "highest_NQR_line_MHz": 1.3}, "As": {"Vzz_1e21_V_per_m2": 12.3, "asymmetry": 0.48, "Vzz_axis": "at 83° to its shortest bond (to Ni)", "isotope": "75As", "quadrupole_coupling_size_MHz": 92.3, "highest_NQR_line_MHz": 47.9}}}, "ground_state": {"method": "r²SCAN", "program": "our DFT code", "energy_above_hull_meV_per_atom": 87, "magnetic_order": "none"}, "notes_on_the_results": {"notes": ["By Löwdin's projections, As's p orbital along the axis of Vzz holds 1.07 electrons, and the two across it 1.21 each on average. These counts move charge from anions to cations, so they compare only between sites with like neighbours, and to about 0.03 electron. In our tests an imbalance of under 0.2 electron followed the gradient poorly.", "At Ni, a coarser mesh of k-points may change the gradient by up to a quarter, or by 0.04 × 10²¹ V/m² where it is small."]}, "run_times": {"this_property": ["Our DFT code, r²SCAN single point with electric field gradients, 2 runs (10 atoms): 15 s (11×11×11 k-mesh) and 32 s (2,646 k-points) on 16 vCPUs (Intel Xeon).", "Our DFT code, r²SCAN single point (10 atoms, 676 k-points): 57 s on 4 vCPUs (Intel Xeon).", "Together these used 16 vCPU-minutes."]}}